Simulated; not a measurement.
{"formula": "LaBiO4", "space_group": "C2/c", "property": "point defect", "of": {"defect": "interstitial O"}, "method": {"name": "HSE06 supercell at one k-point, with the atoms held where r²SCAN left them after a search in PBEsol, and corrected for its size", "program": "VASP 6.6.1, with our DFT code for the band gap and the permittivities, and pydefect 0.10.1 for the correction", "known_error": "This sort of defect wasn't checked systematically, but donors' levels deeper than 0.1 eV were 0.3 eV from measured ones on average, and anion vacancies' 0.5 eV."}, "notes": ["Charges from +2 to −2 were calculated, in a supercell of 60 atoms whose images lie 10.5 Å apart. There, at one mean-value k-point, away from Γ, VASP relaxed 18 defect structures with PBEsol, and then, with r²SCAN, the best at each charge that the defect held. A relaxation stops, often at its first step in the second functional, once it is predicted to gain under 4 meV more in the first or 8 meV in the second, and that gain is counted. One that runs out of steps may have up to 50 meV left. The size correction (after Kumagai and Oba) uses a static permittivity of 14 to 22 by axis.", "Each charge's spin was chosen at a k-point that splits degenerate levels, and in PBEsol unless another came close there, so a higher one may be the true one. Only its likeliest places were calculated, so a lower one may have been missed. Only the nearest neighbours are listed, so longer bonds may be left out.", "The remaining notes are on the crystal's structure and ground state.", "The gap in r²SCAN is typically 20 to 30% too narrow, by our tests."], "caution": "Some of these results are doubtful; see the notes after them.", "values": {"host_band_gap_eV": 2.45, "stable_charges": null, "transition_levels": [{"charges": "+2/0", "above_valence_band_eV": null, "below_conduction_band_eV": null}, {"charges": "0/-1", "above_valence_band_eV": 2.38, "below_conduction_band_eV": 0.07}]}, "structure": {"cell": {"a": 7.433, "b": 11.575, "c": 5.333, "beta": 128.98}, "sites": [["La", "4e", 0, 0.139, 0.25], ["Bi", "4e", 0, 0.5952, 0.25], ["O", "8f", 0.159, 0.2882, 0.6624], ["O", "8f", 0.2306, 0.4706, 0.2215]], "relaxed_in": "r²SCAN", "starting_structure": "a calculated one from the Open Quantum Materials Database"}, "ground_state": {"method": "r²SCAN", "program": "our DFT code", "energy_above_hull_meV_per_atom": 18, "magnetic_order": "none"}, "notes_on_the_results": {"notes": ["VASP then ran HSE06 on five of the defect's structures and on the perfect cell, with the atoms held. Those are the states that were stable in r²SCAN or might become so, and the hybrid hasn't tested any other charge. The valence-band top is the perfect cell's highest level, moved by r²SCAN's step from its k-point to the true top, and the gap of 2.5 eV is HSE06's by our DFT code. These values leave out spin–orbit coupling, which widens the ground state's gap by 0.03 eV.", "The study in r²SCAN has these doubts. At a charge of +1, but for the move of the valence-band top to HSE06's, holes are bound hardly more deeply than in the perfect crystal, if at all, and may lie on the host. So that charge isn't counted. Whether a charge more positive than 0 is stable isn't known, since that turns on an energy that this method can't give. The hybrid ran only on its structures, so a level beside a charge of +1 isn't settled here either.", "As the Fermi level rises through the gap, the defect's charge seems to go from +2 to 0, then −1. (+2/0) isn't settled, and came out 1.35 eV above the valence-band top and 1.11 eV below the conduction-band bottom. It takes more than one electron at once, but there the charge +1 lies 0.04 eV higher, so near that a negative U isn't shown. (0/−1) lies 2.38 eV above the valence-band top and 0.07 eV below the conduction-band bottom.", "Counting from the valence-band top, the study from r²SCAN's energies, in the same gap, has (+2/+1) at 1.19 eV; (+1/0) at 1.35 eV; (0/−1) at 2.33 eV. Not all of that study's levels are settled.", "At a charge of −1, with one unpaired electron and 85% of the atoms' spin on four O and one Bi, it has 1 O at 1.48 Å. At a charge of 0, it has 1 O at 1.48 Å. At a charge of +2, it has 2 O at 1.45 to 1.51 Å.", "At a charge of +1, HSE06 leaves a force of 1.8 eV/Å, net of any in the perfect cell, on an atom of a localised state that misses being stable by 0.04 eV, so that state might gain up to some tenths of an eV by relaxing.", "The level (0/−1) lies so near the conduction-band bottom that the charge −1 may not be stable. In such a compound of Bi, HSE06's gap may be too wide as well as too narrow, and the levels' depths err with it.", "The remaining notes are on the crystal's structure and ground state.", "The crystal lies 18 meV per atom above another structure of this formula, one from our own calculations in space group P2_1/c."]}, "run_times": {"this_property": ["Our DFT code, r²SCAN single point (12 atoms, 48 k-points): 10 s on 4 vCPUs (AMD EPYC).", "Our DFT code, HSE06 single point with band energies (12 atoms, 90 k-points, bands at 1 k-point): 98 s on 16 vCPUs (AMD EPYC).", "Our DFT code, r²SCAN single point with band energies (12 atoms, 128 k-points, bands at 4 k-points): 13 s on 4 vCPUs (AMD EPYC).", "Our DFT code, r²SCAN DFPT Γ-point phonons, permittivity and Born charges with their ground state (12 atoms, 90 k-points, further k-points of its own for the field's response): 91 s on 16 vCPUs (AMD EPYC).", "pydefect, finite-size charge corrections, 21 runs: 2 to 4 s each on 4 vCPUs, summing to 57 s.", "Its runs, timed or not, include those on the perfect crystal, and the semilocal search for the defect's structures."]}}